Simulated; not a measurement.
{"formula": "C10H10FeN12O2", "space_group": "P2_1/c", "property": "Mössbauer parameters", "of": {"nucleus": "57Fe"}, "method": {"name": "r²SCAN+rVV10", "program": "dft", "known_error": "In our tests its isomer shifts missed 37 measured ones by 0.07 mm/s on average, and its splittings were typically a quarter off, but far more in FeSi, FeP and FeSe and where d orbitals are nearly degenerate."}, "notes": ["The parameters are for atoms at rest. Velocities are for the γ ray of 14.41 keV. The splitting has the sign of eQVzz, for the excited level's tabulated quadrupole moment Q of +160 mb (Stone, IAEA, INDC(NDS)-0833, 2021).", "The isomer shift is against α-iron, at room temperature, from the density at the nucleus by a straight line that is fitted to the measured shifts of 37 sites."], "caution": "The crystal's structure or ground state is in some doubt; see the notes after the results.", "values": {"sites": {"Fe": {"isomer_shift_mm_per_s": 0.47, "quadrupole_splitting_mm_per_s": 1.21, "Vzz_1e21_V_per_m2": 6.9, "asymmetry": 0.56, "Vzz_axis": "towards a neighbouring O"}}}, "structure": {"cell": {"a": 6.119, "b": 10.773, "c": 10.415, "beta": 108.8}, "sites": [["Fe", "2a", 0, 0, 0], ["C", "4e", 0.0491, 0.2474, 0.57], ["C", "4e", 0.1162, 0.7027, 0.3729], ["C", "4e", 0.1251, 0.1254, 0.5828], ["C", "4e", 0.2742, 0.2101, 0.9382], ["C", "4e", 0.3486, 0.1671, 0.4523], ["O", "4e", 0.2401, 0.5254, 0.6782], ["N", "4e", 0.1243, 0.1678, -0.0025], ["N", "4e", 0.1813, 0.5846, 0.4012], ["N", "4e", 0.2228, 0.7466, 0.7928], ["N", "4e", 0.2758, 0.0841, 0.525], ["N", "4e", 0.334, 0.5629, 0.3362], ["N", "4e", 0.3574, 0.664, 0.2714], ["H", "4e", 0.0591, 0.0601, 0.6406], ["H", "4e", 0.2366, 0.6078, 0.7222], ["H", "4e", 0.3358, 0.1442, 0.8794], ["H", "4e", 0.396, 0.5121, 0.6744], ["H", "4e", 0.4697, 0.1354, 0.403]], "relaxed_in": "r²SCAN+rVV10", "starting_structure": "a measured one from the Crystallography Open Database"}, "ground_state": {"method": "r²SCAN+rVV10", "program": "dft", "energy_above_hull_meV_per_atom": 255, "magnetic_order": "none"}, "notes_on_the_results": {"notes": ["By Löwdin's projections, Fe's d orbitals hold 6.59 electrons, and dxy + dx²−y² − (dxz + dyz)/2 − dz² is +0.19, with z along the axis of Vzz. These counts move charge from anions to cations, so they compare only between sites with like neighbours, and to about 0.03 electron. A positive imbalance makes Vzz more positive, but uneven p orbitals, which aren't counted, often outweigh it.", "The remaining notes are on the crystal's structure and ground state.", "Its volume ends 10% smaller and its cell's b ends 6% shorter than in the measured structure from which it began. The calculation leaves out thermal and zero-point expansion.", "In our tests on crystals of molecules, so narrow a gap in r²SCAN+rVV10 was typically 40 to 50% narrower than HSE06's."]}, "run_times": {"this_property": ["r²SCAN+rVV10 single point with electric field gradients (70 atoms, 60 k-points): 23 s on 16 vCPUs (Intel Xeon).", "r²SCAN+rVV10 single point (70 atoms, 60 k-points): 58 s on 16 vCPUs (Intel Xeon).", "Together these used 22 vCPU-minutes."]}}